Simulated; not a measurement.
{"formula": "AuZn2", "space_group": "Cmcm", "property": "Bader charges", "method": {"name": "r²SCAN, with Bader's analysis of the density", "program": "our DFT code", "known_error": "In our tests on over 100 crystals, our DFT code's and VASP's mean charges of an element differed by 0.01 e in the median, and by about 0.3 e at most, in perchlorates, where our DFT code's match a calculation with all the electrons."}, "notes": ["Sites are numbered by element in the order of the structure's list, and are given only where an element's atoms differ by 0.05 e or more.", "A Bader charge is not an oxidation state: in a salt it's usually smaller, and in an alloy it also counts how the atoms share the space.", "Our own script averages the atoms' charges, and gives any maximum of the density on a bond between two like atoms of a non-metal or metalloid to those atoms.", "Electrons between the atoms, as in an electride, count as an atom's unless the density has a maximum there.", "The values leave out spin–orbit coupling."], "caution": "The crystal's structure or ground state is in some doubt; see the notes after the results.", "values": {"mean_charges_e": {"Au": -0.79, "Zn": 0.39}, "charges_of_unlike_sites_e": {"Zn1": 0.46, "Zn2": 0.33}, "mean_basin_volumes_Å3": {"Au": 20.5, "Zn": 12.6}}, "structure": {"cell": {"a": 3.017, "b": 14.099, "c": 4.301}, "sites": [["Au", "4c", 0, 0.1117, 0.25], ["Zn", "4c", 0, 0.4435, 0.25], ["Zn", "4c", 0, 0.772, 0.25]], "relaxed_in": "r²SCAN", "starting_structure": "a calculated one from the Open Quantum Materials Database"}, "ground_state": {"method": "r²SCAN", "program": "our DFT code", "energy_above_hull_meV_per_atom": 20, "magnetic_order": "none"}, "notes_on_the_results": {"notes": ["The remaining notes are on the crystal's structure and ground state.", "Another structure of this formula, one built by analogy with a form of Mg₂Au, in space group Pnma, lies 19 meV per atom below the crystal."]}, "run_times": {"this_property": ["Our DFT code, r²SCAN single point with Bader charges (6 atoms, 960 k-points): 12 s on 4 vCPUs (AMD EPYC)."]}}